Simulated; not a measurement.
{"formula": "MgSiAsP", "space_group": "I2_12_12_1", "property": "point defect", "of": {"defect": "Nb on Si's site"}, "method": {"name": "r²SCAN supercell at one k-point, searched from several starting structures in PBEsol, corrected for its size, and set against HSE06's band edges", "program": "VASP 6.6.1, with our DFT code for the band edges and the permittivity, and pydefect 0.10.1 for the correction"}, "notes": ["Charges from +1 to −3 were calculated, in a supercell of 48 atoms whose images lie 10.6 Å apart. There, at one mean-value k-point, away from Γ, VASP relaxed 20 defect structures with PBEsol, and then, with r²SCAN, the best at each charge that the defect held. A relaxation stops, often at its first step in the second functional, once it is predicted to gain under 4 meV more in the first or 8 meV in the second, and that gain is counted. One that runs out of steps may have up to 50 meV left. The size correction (after Kumagai and Oba) uses a static permittivity of 10.3 to 10.7 by axis.", "Where Nb has a partly filled d or f shell, its levels are less sure, since r²SCAN misplaces such a shell.", "Each charge's spin was chosen at a k-point that splits degenerate levels, and in PBEsol unless another came close there, so a higher one may be the true one. Only the nearest neighbours are listed, so longer bonds may be left out.", "The remaining notes are on the crystal's structure and ground state.", "The gap in r²SCAN is typically 20 to 30% too narrow, by our tests."], "caution": "Some of these results are doubtful; see the notes after them.", "values": {"host_band_gap_eV": 1.89, "stable_charges": [1, 0, -1], "transition_levels": [{"charges": "+1/0", "above_valence_band_eV": 0.88, "below_conduction_band_eV": 1.02}, {"charges": "0/-1", "above_valence_band_eV": 1.77, "below_conduction_band_eV": 0.12}], "formation_energy_with_fermi_level_at_valence_band_top_eV": {"+1": 1.54, "0": 2.42, "-1": 4.18, "-2": 6.88}, "formation_energy_with_fermi_level_in_mid_gap_eV": 2.42, "growth_for_these_energies": {"favours_the_defect": "most", "chemical_potentials_from_elements_at_0_K_eV": {"Nb": -1.94, "Si": -0.28}, "in_equilibrium_with": ["solid MgSiAs₂ from the Materials Project", "solid MgSiP₂ from the Materials Project", "solid Mg₃As₂ from the Materials Project", "solid MgAs₄ from the Materials Project", "solid NbP from the Materials Project"]}, "unpaired_electrons": {"+1": 0, "0": 1, "-1": 2}, "capture_of_a_carrier": {"charge_before": 1, "captures": "electron", "zero_phonon_line_eV": 1.02, "relaxation_energy_eV": 0.13, "mean_phonon_energy_meV": 35, "huang_rhys_factor": 3.7, "classical_barrier_to_nonradiative_capture_eV": 1.47, "emission_peak_if_radiative_eV": 0.88, "emission_width_at_300_K_eV": 0.21}}, "structure": {"cell": {"a": 5.78, "b": 5.853, "c": 10.44}, "sites": [["Mg", "4c", 0, 0.25, 0.1172], ["Si", "4c", 0, 0.25, 0.621], ["As", "4a", 0.2838, 0, 0.25], ["P", "4b", 0.25, 0.5452, 0]], "relaxed_in": "r²SCAN", "starting_structure": "a calculated one, made by putting other elements into a structure from the Materials Project or the Crystallography Open Database and relaxing it with the learned potential PET-OMat"}, "ground_state": {"method": "r²SCAN", "program": "our DFT code", "energy_above_hull_meV_per_atom": 5, "magnetic_order": "none"}, "notes_on_the_results": {"notes": ["Aligned by the mean electrostatic potential, HSE06's valence-band top lies 0.27 eV below r²SCAN's, and its conduction-band bottom 0.06 eV above r²SCAN's, whose gap is 1.56 eV with the supercell's settings. Unless it is said below, a deep level stays put while those edges move, so its depth changes by that edge's shift.", "At a charge of +1, it has 2 P at 2.40 Å and 2 As at 2.46 Å, where Si had 2 P at 2.26 Å and 2 As at 2.35 Å. At a charge of 0, with one unpaired electron and 83% of the atoms' spin on one Nb, it has 2 P at 2.42 Å and 2 As at 2.49 Å, where Si had 2 P at 2.26 Å and 2 As at 2.35 Å. At a charge of −1, with two unpaired electrons and 86% of the atoms' spin on one Nb, it has 2 P at 2.44 Å and 2 As at 2.53 Å, where Si had 2 P at 2.26 Å and 2 As at 2.35 Å.", "These energies put the crystal 5 meV per atom above its competing phases of other formulas, which is within the functional's error, so it is taken as level with them, which narrows the chemical potentials' range or fixes them.", "At a charge of +1 the defect can capture an electron from the conduction-band bottom, which frees 1.02 eV. The atoms then move, by 1.6 amu^½ Å in mass-weighted distance, and give 0.13 eV to phonons, so the emission peaks at 0.88 eV. Of that relaxation, 0.05 eV is the correction for the cell's size, mostly for the ions' polarisation beyond it. The motion and its forces are only those within the cell. By the forces that set off that motion, the phonons' mean energy is 35 meV, and so the Huang–Rhys factor is 3.7. That makes the band 0.16 eV wide at half its height in the cold, and 0.21 eV at 300 K. The two states' parabolas cross 1.5 eV up, which is the classical barrier to capture without light. Any error in HSE06's gap passes into these energies. Stiff modes rule the phonons' mean energy, so the Huang–Rhys factor is a lower bound. This isn't the light of a transition within Nb's own d or f shells, which wasn't calculated. In our tests in GaN, this method's emission peaks were 0.15 to 0.9 eV too low.", "With the Fermi level at the valence-band top, the formation energy is 9.93 eV at a charge of −3. By these runs that charge is never stable, and in a larger cell the defect may not keep it."], "on_the_method": {"known_error": "Twenty donors' levels were 0.15 eV from measured ones on average, but the seven deeper than 0.1 eV were 0.4 off and the worst 1.4; formation energies were 0.5 eV off for Schottky and Frenkel pairs, nearly all in halides, and a like calculation of neutral oxygen vacancies was 0.8 eV off."}}, "run_times": {"this_property": ["Our DFT code, r²SCAN single point (8 atoms, 72 k-points): 10 s on 4 vCPUs (AMD EPYC).", "Our DFT code, HSE06 single point with band energies (8 atoms, 4×4×4 k-mesh, bands at 3 k-points): 42 s on 16 vCPUs (AMD EPYC).", "Our DFT code, r²SCAN single point with band energies (8 atoms, 5×5×5 k-mesh, bands at 4 k-points): 11 s on 4 vCPUs (AMD EPYC).", "Our DFT code, r²SCAN DFPT Γ-point phonons, permittivity and Born charges with their ground state (8 atoms, 96 k-points, further k-points of its own for the field's response): 31 s on 16 vCPUs (AMD EPYC).", "pydefect, finite-size charge corrections, 25 runs: 2 to 3 s each on 4 vCPUs (AMD EPYC), summing to 63 s.", "Its runs, timed or not, include those on the perfect crystal, and any on an element, but not those behind its hull of competing phases."]}}